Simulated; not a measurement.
{"property": "capture of carriers at a defect's level", "host": "wurtzite AlN", "formula": "AlN", "space_group": "P6_3mc", "defect": "Hf on a site of Al next to a vacancy of Al", "symbol": "Hf_Al–v_Al", "level": "(+1/0)", "series": ["Capture at the levels of Hf_Al–v_Al in wurtzite AlN", "Capture at the (+1/0) level of Hf_Al in wurtzite AlN, alone and with a neighbouring defect", "Capture at the (+1/0) level of v_Al in wurtzite AlN, alone and with a neighbouring defect"], "method": "Every value is calculated by DFT, and not measured, in our plane-wave PAW DFT code. Each is under its method's name: the screened hybrid HSE06; DD-r²SCAN, which is r²SCAN with a share of 1/ε∞ = 0.236 of unscreened exact exchange; the middle-range hybrid HISS; or plain r²SCAN, whose gap is too narrow. The cell has 160 sites, on r²SCAN's lattice, with one mean-value k-point and smooth cutoffs centred on 480 eV (HSE06 and HISS) and 510 eV (DD-r²SCAN and r²SCAN). Each charge's start came from a search of many sites, shapes and spins in r²SCAN and HSE06, on an earlier build. HSE06 relaxed those starts. To find two states that a downhill path joins, one charge's structure is then given the other charge and relaxed. Each method relaxed both states at those spins, and followed each along the line through the minima, with closed shells kept unpolarised. Lower electronic states were searched for at both minima's structures, and not at the other points. The points take a looser SCF tolerance than the default, which moved a test's energy by under 0.2 meV. Where the carrier leaves its orbital on the defect, the difference of the two curves is extended as a straight line. Levels have Kumagai and Oba's correction (Phys. Rev. B 89, 195205), and count from that method's own band edges. The ions beyond the cell are added, as a second vibration that a point charge displaces, to the relaxation energies, Huang–Rhys factors, light, barriers and cross-sections. Cross-sections follow Alkauskas, Yan and Van de Walle (Phys. Rev. B 90, 075202), on each method's anharmonic curves. All take HSE06's electron–phonon coupling with the bands within 26 meV of the edge, uncorrected for the cell's charge, and a point charge's Sommerfeld factor at HSE06's harmonic mean mass. That analysis is by our own code. There is no spin–orbit coupling, dispersion term, vibrational entropy or narrowing of the gap by vibrations.", "lab_check": {"result": "This kind missed most of the marks that were set before it was compared with measurements. Only its levels passed. The figures are HSE06's, mostly for Si, Ge and GaN, and no gate oxide or silicon nitride was checked.", "levels": "Passed in HSE06 and DD-r²SCAN, and missed in the other two. 55 of 57 were found, and missed by 0.13 eV on average (10% of the gap), and by up to 0.67. DD-r²SCAN's missed by 0.13, HISS's by 0.18 and r²SCAN's by 0.28. Differences within a host missed by 0.14 eV, which is 90% of their mean size, though those over 0.2 eV had the right sign in 93% of pairs. The only three in oxides (Ga₂O₃ and ZnO) were all about 0.4 eV too shallow (34 to 71% of their depth). HSE06's gaps of GaN and AlN are 8% too narrow, and the other hybrids' 5 to 16% too wide. Oxides' gaps may be further off.", "relaxation_energies": "Missed. 20 were too large by 0.17 eV on average (53% of the measured mean), as an offset and not a factor, and the other hybrids' were larger still. In GaN about 0.07 eV of that comes from how the measured ones are defined. Changes within a host were good to 28%, and those over 0.1 eV had the right sign in 96% of pairs. Ten phonon energies were 37% too low, largely as they leave out the ions beyond the cell.", "light": "Missed. All 16 energies were too low, by 0.45 eV on average (17%; DD-r²SCAN's missed by 12% and HISS's by 11%) and by up to 1.3 in ZnO, though changes over 0.2 eV within a host all had the right sign. Ten widths in GaN were within 11% on average, but their order was unreliable.", "cross_sections": "Missed badly. 30 of 44 got a value. The 16 that release under three times their relaxation energy were off by a median factor of 10, and by up to 10⁵. The other 14 were off by a median factor of about 6,000, and by up to 10¹⁰ or more, nearly all too low, as were all 7 at attractive centres.", "barriers": "Missed. The cross-sections' own had a value for only 11, which missed by 0.02 eV on average, or as much as their size. Of the 16 classical barriers on the curves, 8 were under 0.1 eV, and the rest were 0.12 to 2.3 eV. So a high barrier or a small cross-section here doesn't show that the real capture is slow."}, "known_error": "A random sample, of 69 levels of 25 defects, was repeated in HSE06 in a cell about twice as large, at one k-point. In gaps over 2 eV the levels moved by 0.3% of the gap on average, the relaxation energies by 1.5% of their mean and the barriers by 5% of theirs. In narrower gaps those were 1.3%, 7% and 27%, the last mostly in a few cases. Cross-sections typically moved under twofold, but at worst by over 10⁵ (in Ge). By the later, fuller set of those repeats, about one in nine distances between the minima, and one in seven Huang–Rhys factors, moved by 10% or more. Searching 26 crossings in all coordinates changed their barriers by about 20% of their mean, and lowered 5 by over 0.1 eV. In a small cell, VASP's HSE06 repeated 172 sums of the two relaxation energies to 0.3% of their mean in the wider gaps, and to 0.5% in the narrower. In one more it ended in another electronic state, and was 55% higher. A barrier that rests on an extended curve is rough. Searching 61 defects again, with three times the random moves, found a lower state at 7 of their 183 stable charges (4%).", "definitions": "Q is the mass-weighted distance along the straight line from the higher charge's minimum (x = 0) to the lower's (x = 1). A charge's relaxation energy is its energy at the other's structure above its own minimum. Its phonon energy is from the cell's curvature along Q about that minimum, and its Huang–Rhys factor counts the phonons in its relaxation. A barrier on the curves is the least classical energy at which the two states meet, with the carrier at its band's edge. Tunnelling or a crossing off the line can make a real activation energy far lower, and a repulsive centre's field adds to it. Marcus's is (released − λ)²/4λ, for the mean relaxation energy λ, where the two are within twofold. A capture is inverted if it releases more than the final charge's relaxation energy. Light's energies are vertical ones, between the level and that band's edge. They're given where they lie in the gap and both charges keep the carrier on the defect, and don't show that it glows. A width is at half height, for a Gaussian. It takes one vibration along the line for all those in the cell, and so is narrower than they would give wherever soft and stiff ones both take part. A cross-section is for direct capture by many phonons alone, into one final structure, and is the coefficient over √(3kT/m), with the density-of-states mass. It leaves out capture through excited or hydrogen-like states, other vibrations, Auger capture and light, so a real one can be far larger. The carrier is taken to be in its band, though many oxides trap holes by themselves. A host's atom between the sites, with an empty site beside it, has sometimes just swung aside by about 1 Å, with its bonds whole. A small v is a vacancy.", "notes_with_values_in_HSE06_unless_they_name_another_method": ["Some of these results are doubtful; see the notes after them."], "band_gap_eV": {"HSE06": 5.59, "DD-r²SCAN": 6.65, "HISS": 6.62, "r²SCAN": 4.91}, "level_above_valence_band_eV": {"HSE06": 1.06, "DD-r²SCAN": 1.62, "HISS": 1.56, "r²SCAN": 0.59}, "distance_between_the_minima_u½Å": {"HSE06": 3.41, "DD-r²SCAN": 3.39, "HISS": 3.56, "r²SCAN": 2.93}, "longest_move_of_an_atom_Å": {"HSE06": 0.22, "DD-r²SCAN": 0.22, "HISS": 0.23, "r²SCAN": 0.19}, "part_of_each_relaxation_energy_from_ions_beyond_the_cell_eV": 0.2, "states": [{"charge": 1, "net_spin_μB": 3, "structure_in_HSE06": "One Hf lies on a 4-fold site of Al, with 4 N at 1.96 to 2.07 Å. A 4-fold site of Al is empty, 2.95 Å from the Hf.", "relaxation_energy_eV": {"HSE06": 0.76, "DD-r²SCAN": 0.89, "HISS": 1.0, "r²SCAN": 0.61}, "phonon_energy_meV": {"HSE06": 23, "DD-r²SCAN": 25, "HISS": 25, "r²SCAN": 22}, "Huang_Rhys_factor": {"HSE06": 26.0, "DD-r²SCAN": 30.0, "HISS": 34.0, "r²SCAN": 20.0}}, {"charge": 0, "net_spin_μB": 2, "structure_in_HSE06": "One Hf lies 0.36 Å from a 4-fold site of Al, with 5 N at 1.95 to 2.60 Å. A 4-fold site of Al is empty, 2.74 Å from the Hf.", "relaxation_energy_eV": {"HSE06": 0.81, "DD-r²SCAN": 0.93, "HISS": 1.01, "r²SCAN": 0.62}, "phonon_energy_meV": {"HSE06": 23, "DD-r²SCAN": 24, "HISS": 24, "r²SCAN": 22}, "Huang_Rhys_factor": {"HSE06": 29.0, "DD-r²SCAN": 32.0, "HISS": 36.0, "r²SCAN": 21.0}}], "electron_capture": {"reaction": "Hf_Al–v_Al(+1) + e⁻ → Hf_Al–v_Al(0)", "centre": "attractive", "energy_released_eV": {"HSE06": 4.53, "DD-r²SCAN": 5.02, "HISS": 5.06, "r²SCAN": 4.32}, "barrier_rests_on_an_extended_curve_in": "HSE06, DD-r²SCAN, HISS and r²SCAN", "barrier_on_the_curves_eV": {"HSE06": "over 2.5", "DD-r²SCAN": "over 2.5", "HISS": "over 2.5", "r²SCAN": "over 2.5"}, "Marcus's_barrier_eV": {"HSE06": "over 2.5", "DD-r²SCAN": "over 2.5", "HISS": "over 2.5", "r²SCAN": "over 2.5"}, "emitted_light_eV": {"HSE06": 3.72, "DD-r²SCAN": 4.1, "HISS": 4.05, "r²SCAN": 3.7}, "its_width_at_0_K_eV": {"HSE06": 0.41, "DD-r²SCAN": 0.45, "HISS": 0.47, "r²SCAN": 0.4}, "absorbed_light_that_frees_the_carrier_eV": {"HSE06": 5.29, "DD-r²SCAN": 5.91, "HISS": 6.06}, "doubts_on_the_cross_section": "In HSE06 the capture releases over three times its relaxation energy, where one vibration gives far too little, and other routes usually take over. An attractive centre often captures much faster through its hydrogen-like states.", "direct_multiphonon_cross_section_at_300_K_cm²": {"HSE06": "under 1e-24", "DD-r²SCAN": "under 1e-24", "HISS": "under 1e-24", "r²SCAN": "under 1e-24"}, "in_HSE06": {"coupling_eV_per_u½Å": 0.0086, "coupling_taken_at": "Hf_Al–v_Al(0)", "Sommerfeld_factor_at_300_K": 11.0}}, "hole_capture": {"reaction": "Hf_Al–v_Al(0) + h⁺ → Hf_Al–v_Al(+1)", "centre": "neutral", "energy_released_eV": {"HSE06": 1.06, "DD-r²SCAN": 1.62, "HISS": 1.56, "r²SCAN": 0.59}, "barrier_rests_on_an_extended_curve_in": "HISS", "barrier_on_the_curves_eV": {"HSE06": 0.06, "DD-r²SCAN": "not found, as the level stops moving", "HISS": 0.07, "r²SCAN": 0.0}, "Marcus's_barrier_eV": {"HSE06": 0.02, "DD-r²SCAN": 0.14, "HISS": 0.08, "r²SCAN": 0.0}, "emitted_light_eV": {"HSE06": 0.31, "DD-r²SCAN": 0.73, "HISS": 0.56}, "its_width_at_0_K_eV": {"DD-r²SCAN": 0.41}, "absorbed_light_that_frees_the_carrier_eV": {"HSE06": 1.88, "DD-r²SCAN": 2.55, "HISS": 2.57, "r²SCAN": 1.21}, "doubts_on_the_cross_section": "With the coupling at Hf_Al–v_Al(0) instead, HSE06 gives 1.4e-15 cm².", "direct_multiphonon_cross_section_at_300_K_cm²": {"HSE06": 8.1e-17, "HISS": 4e-17, "r²SCAN": 2.2e-16}, "its_range_among_the_hybrids_in_decades": 0.3, "in_HSE06": {"coupling_eV_per_u½Å": 0.0026, "coupling_taken_at": "Hf_Al–v_Al(+1)", "Sommerfeld_factor_at_300_K": 1.0, "coefficient_at_300_K_cm³_per_s": 7.5e-10, "cross_section_cm²": {"150 K": 9.8e-17, "450 K": 7.7e-17}, "its_activation_energy_near_300_K_eV": 0.0}}, "agreement_between_methods": {"the_level_lies": {"in the gap's lower half": "HSE06, DD-r²SCAN, HISS and r²SCAN"}, "the_lower_barrier_on_the_curves_is": {"the hole's": "HSE06, HISS and r²SCAN"}, "the_electron's_capture_is": {"inverted": "HSE06, DD-r²SCAN, HISS and r²SCAN"}, "the_hole's_capture_is": {"inverted": "HSE06, DD-r²SCAN and HISS", "not inverted": "r²SCAN"}, "range_of_λ_among_the_hybrids_as_percent_of_its_mean": 24}, "atoms_in_HSE06": {"orbital_that_takes_the_carrier": "By Löwdin's projections at x = 0.5 and one k-point, which can make like atoms differ, it has 59% on N5 (mostly p) and 14% on N1 (mostly p), and 2% on the half of the atoms that is furthest from the defect.", "bonds_and_near_distances_that_change_most_Å_from_+1_to_0": ["N5–Hf1 2.962 → 2.596", "N4–Hf1 2.069 → 2.187", "N6–N5 3.544 → 3.484", "Al2–N5 1.893 → 1.836", "N5–N1 3.361 → 3.304", "N5–Al1 1.891 → 1.835", "N5–N7 3.557 → 3.504", "Al3–N5 1.936 → 1.891", "N8–Al3 1.882 → 1.921"], "shortest_distances_between_a_vacancy's_neighbours_Å": ["N–N 3.27 → 3.31 (3.07 in the perfect crystal)", "N–N 3.28 → 3.32 (3.07 in the perfect crystal)", "N–N 3.36 → 3.30 (3.07 in the perfect crystal)", "N–N 3.54 → 3.48 (3.11 in the perfect crystal)", "N–N 3.56 → 3.50 (3.11 in the perfect crystal)", "N–N 3.54 → 3.56 (3.11 in the perfect crystal)"], "columns": "atom | place at x = 0, in Å from the defect's middle | move to x = 1, in Å | moments at x = 0 and 1, in μB | Bader charges likewise", "nearest_atoms": ["Hf1 | 0.77 -0.44 1.18 | -0.05 0.03 -0.21 | 0.01 0.01 | 2.38 2.41", "N1 | -0.89 0.52 0.77 | -0.07 0.04 0.08 | 0.13 0.04 | -2.04 -2.11", "N2 | 2.48 0.54 0.67 | 0.02 0.01 0.00 | 0.00 0.00 | -2.29 -2.30", "N3 | 0.77 -2.42 0.67 | 0.00 -0.03 0.00 | 0.00 0.00 | -2.30 -2.30", "N4 | 0.79 -0.46 3.25 | 0.01 0.00 -0.10 | 0.00 0.00 | -2.29 -2.34", "N5 | 1.01 -0.59 -1.77 | -0.07 0.04 0.15 | 0.71 0.03 | -1.78 -2.38", "N6 | -2.53 -0.58 -1.84 | -0.01 0.00 0.01 | 0.72 0.73 | -1.75 -1.75", "N7 | -0.77 2.49 -1.84 | 0.00 0.01 0.01 | 0.72 0.73 | -1.76 -1.75", "Al1 | 2.45 0.51 -1.21 | -0.02 -0.05 -0.03 | 0.03 0.00 | 2.48 2.48", "Al2 | 0.78 -2.38 -1.21 | 0.03 0.04 -0.03 | 0.03 0.00 | 2.49 2.48", "Al3 | 0.80 -0.46 -3.69 | -0.01 0.00 0.19 | 0.03 0.00 | 2.48 2.48", "N8 | 0.79 -2.25 -4.25 | 0.00 0.01 0.05 | 0.01 0.00 | -2.48 -2.48"]}, "curves_in_HSE06": {"columns": "x | Q in u½Å | the cell's energy in eV above its own minimum, of Hf_Al–v_Al(+1) | of Hf_Al–v_Al(0). Brackets mark a point that the curve leaves out, as one charge's electrons are changing their state there or before it, and a dash one that wasn't obtained.", "points": ["-1.73 | -5.91 | 2.608 | –", "-1.30 | -4.41 | 1.411 | –", "-0.87 | -2.96 | 0.615 | (1.614)", "-0.45 | -1.54 | 0.158 | (1.061)", "0.00 | 0.00 | 0.000 | 0.613", "0.25 | 0.85 | 0.044 | 0.366", "0.50 | 1.70 | 0.166 | 0.168", "0.75 | 2.55 | 0.347 | 0.043", "1.00 | 3.41 | 0.557 | 0.000", "1.45 | 4.95 | 0.958 | 0.155", "1.88 | 6.40 | (1.489) | 0.631", "2.27 | 7.75 | (2.279) | 1.445", "2.64 | 9.00 | – | 2.662"]}, "host_crystal": {"primitive_cell_Å": ["3.1071 0.0000 0.0000", "-1.5536 2.6908 0.0000", "0.0000 0.0000 4.9789"], "supercell_matrix": [[-4, 0, 0], [1, -2, 2], [2, 5, 0]], "nearest_image_Å": 12.4, "means_over_directions_in_r²SCAN": {"optical_permittivity": 4.24, "static_permittivity": 8.23, "mean_longitudinal_optical_phonon_meV": 113}, "masses_of_one_band_and_valley_in_HSE06": {"electron": {"density_of_states": 0.3, "harmonic_mean": 0.3}, "hole": {"density_of_states": 1.6, "harmonic_mean": 0.64}}}, "notes_on_the_results": {"notes_with_values_in_HSE06_unless_they_name_another_method": ["In the search for starts Hf_Al–v_Al(+1) had another spin within 0.1 eV, so its spin is undecided.", "In DD-r²SCAN the level stops moving along the line before it reaches the valence band. An excited state, which an extended curve may follow, or other motions could still take it there, so this doesn't show that holes are captured slowly.", "In DD-r²SCAN the carrier moves to other atoms on the way to the valence band, and the curves follow it. Its first orbital might still reach the band.", "In HISS the curves leave out one or more points at or between the minima, from where the energy or slope breaks from their trend, so barriers beyond that are less sure.", "In r²SCAN the carrier moves to other atoms on the way to the conduction band, and the curves follow it. Its first orbital might give a lower barrier."]}, "run_times": ["HSE06 relaxation and search for lower electronic states in our DFT code, 3 runs (159 atoms): 24 to 34 s each on one H100.", "HSE06 in our DFT code: both charges' relaxations, the points of both curves, and the searches for lower electronic states (159 atoms): 142 s on one H100.", "HSE06 relaxation of the perfect supercell, and band edges in the primitive cell, in our DFT code (160 atoms): 16 s on one H200.", "HSE06 electron–phonon couplings with the band edges in our DFT code (159 atoms): 98 s on one H100.", "DD-r²SCAN in our DFT code: both charges' relaxations, the points of both curves, and the searches for lower electronic states (159 atoms): 168 s on one H100.", "DD-r²SCAN relaxation of the perfect supercell, and band edges in the primitive cell, in our DFT code (160 atoms): 17 s on one H200.", "HISS in our DFT code: both charges' relaxations, the points of both curves, and the searches for lower electronic states (159 atoms): 189 s on one H100.", "HISS relaxation of the perfect supercell, and band edges in the primitive cell, in our DFT code (160 atoms): 34 s on one H200.", "r²SCAN in our DFT code: both charges' relaxations, the points of both curves, and the searches for lower electronic states (159 atoms): 755 s on 32 vCPUs (AMD EPYC 9755).", "r²SCAN relaxation of the perfect supercell, and band edges in the primitive cell, in our DFT code (160 atoms): 12 s on one H200."]}